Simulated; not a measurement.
{"formula": "CeO2", "space_group": "Fm-3m", "property": "the elastic constants, and the bulk, shear and Young's moduli, in a hybrid", "method": {"name": "small strains in a hybrid, starting from the crystal as relaxed in B3LYP", "program": "dft", "run_in": "B3LYP", "as_run": ["The DFT code strained the relaxed crystal in B3LYP. Its stresses are corrected for a coarse k-mesh by runs of r²SCAN."], "in_general": "The crystal is strained slightly along each independent direction, in the hybrid that relaxed it and its own magnetic order. Each cell's atoms are relaxed on a coarse k-mesh, and r²SCAN's change of stress on a fine one corrects for that, except in a magnetic or correlated insulator, or where a strain nearly closes r²SCAN's gap. The moduli are Hill's means at 0 K. The DFT code relaxes the crystal and each strained cell's atoms, and gives the stresses. Our own scripts combine them and fit the constants."}, "notes": ["The DFT code strained the relaxed crystal in B3LYP. Its stresses are corrected for a coarse k-mesh by runs of r²SCAN."], "values": {"bulk_modulus_in_GPa": 191, "shear_modulus_in_GPa": 75, "Young's_modulus_in_GPa": 200}, "structure": {"cell": {"a": 5.462}, "sites": [["Ce", "4a", 0, 0, 0], ["O", "8c", 0.25, 0.25, 0.25]], "relaxed_in": "B3LYP", "starting_structure": "a measured one from the Crystallography Open Database"}, "notes_on_the_results": {"notes": ["Elastic constants in GPa (atoms relaxed under strains of about 1%): C₁₁ = 373, C₁₂ = 100, C₄₄ = 49.5.", "A polycrystal, by Hill's mean: bulk modulus 191 GPa, shear modulus 75.3 GPa, Young's modulus 200 GPa, Poisson's ratio 0.33.", "Held at the hybrid's lattice and not its own, and with its atoms relaxed, r²SCAN gives a bulk modulus of 180 GPa and a shear modulus of 74.1 GPa."]}, "run_times": {"this_calculation": ["r²SCAN relaxation in a fixed cell for the elastic constants, 3 runs (3 atoms, 432 k-points): from 3 s (1 step) to 7 s (3 steps) on 4 vCPUs (AMD EPYC), summing to 16 s.", "B3LYP relaxation in a fixed cell for the elastic constants, 2 runs (3 atoms, 5×5×5 k-mesh): 19 s (2 steps) and 31 s (3 steps) on 16 vCPUs (AMD EPYC).", "r²SCAN single point for the elastic constants, 4 runs (3 atoms): from 3 s (5×5×5 k-mesh) to 5 s (432 k-points) on 4 vCPUs (AMD EPYC), summing to 16 s.", "Together these used 15 vCPU-minutes."]}}